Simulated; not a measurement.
{"formula": "As2O3", "space_group": "C2", "property": "spin–orbit splittings at the band edges", "method": {"name": "r²SCAN with spin–orbit coupling", "program": "dft", "known_error": "In our tests on 11 semiconductors with no atom heavier than tellurium, r²SCAN's split-off energies were typically 5% under the measured ones (in Carrier and Wei, arXiv:cond-mat/0403409), while its gaps are usually too narrow, and its spin splittings have had only one test against measurement (Sakano et al., arXiv:1205.3005)."}, "notes": ["The bands, and so the gap, were made self-consistent with spin–orbit coupling, with no atom moved.", "Coordinates of k are in the reciprocal axes of the conventional cell.", "The remaining notes are on the crystal's structure and ground state.", "The gap in r²SCAN+rVV10 is typically 20 to 30% too narrow, by our tests."], "values": {"r²SCAN_gap_without_the_coupling_eV": 3.72, "r²SCAN_gap_with_the_coupling_eV": 3.72, "valence_top_at": "Γ", "conduction_bottom_at": "near k = (0.96, 0, −0.02)", "valence_spin_splitting_meV": 0, "valence_spin_splitting_coefficient_α_eV_Å": 0.05, "conduction_spin_splitting_meV": 16, "conduction_spin_splitting_coefficient_α_eV_Å": 0.14}, "measured": ["Measured on As2O3 (phase not stated): band gap 4.0 eV.", "Measured on As2O3 (phase not stated): band gap 4.0 eV (approximate value).", "Measured on As2O3 (monoclinic, P21/c): band gap 4.0 eV."], "structure": {"cell": {"a": 8.395, "b": 4.464, "c": 5.219, "beta": 122.47}, "sites": [["As", "4c", 0.2198, 0, 0.1869], ["O", "2a", 0, 0.8006, 0], ["O", "4c", 0.1514, 0.2025, 0.8419]], "relaxed_in": "r²SCAN+rVV10", "starting_structure": "a calculated one from the Alexandria database"}, "ground_state": {"method": "r²SCAN+rVV10", "program": "dft", "energy_above_hull_meV_per_atom": 15, "magnetic_order": "none"}, "notes_on_the_results": {"notes": ["Without the coupling, neither edge is a threefold level that lies clear of the other bands, so no split-off energy is given.", "Spins at the valence edge: the band's two branches lie within 1 meV of each other. Near Γ they part by 2αk, with a linear coefficient α of 0.05 eV Å along [1 0 −2] and next to nothing across it. The spins keep mostly to one axis, roughly along [1 0 1]. Their component along it makes up 98% of their squared length, with each direction of k weighted by its splitting squared. Rashba's pattern makes up 47% of the spins' squared length, with the same weights.", "Spins at the conduction edge: the band's two branches lie 16 meV apart. The edge lies 0.058 Å⁻¹ from the zone-boundary point k = (1, 0, 0), where time reversal makes them meet, and 3.2 meV lower than the band there. Near that point they part by 2αk, with a linear coefficient α of 0.14 eV Å roughly along [2 0 3], 0.05 roughly along [2 0 −3], and next to nothing at right angles to both. The spins turn the opposite way to k as k goes round the point, in Dresselhaus's pattern. Their component along any one axis makes up at most 86% of their squared length, with each direction of k weighted by its splitting squared. Rashba's pattern makes up 1% of the spins' squared length, with the same weights.", "The remaining notes are on the crystal's structure and ground state.", "The crystal's relaxation began in space group P1 with 5 atoms in the primitive cell, and ended within 0.03 Å of the higher symmetry of space group C2.", "The crystal lies 15 meV per atom above another structure of this formula, a measured one (COD 9009693) in space group P2_1/c."]}, "run_times": {"this_property": ["r²SCAN single point, 2 runs (5 atoms): 5 s (5×5×5 k-mesh) and 12 s (480 k-points) on 4 vCPUs (AMD EPYC).", "r²SCAN single point with band energies, 2 runs (5 atoms, 5×5×5 k-mesh): 6 s (bands at 21 k-points) and 12 s (bands at 213 k-points) on 4 vCPUs (AMD EPYC).", "r²SCAN+SOC single point with band energies (5 atoms, 5×5×5 k-mesh, with a search for the band edges over many further k-points): 9 s on 16 vCPUs (AMD EPYC).", "Together these used 4.7 vCPU-minutes."]}}